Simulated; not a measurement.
{"formula": "ScCrIr4Ga2", "space_group": "P4/mmm", "property": "Mössbauer parameters", "of": {"nucleus": "193Ir"}, "method": {"name": "r²SCAN", "program": "dft", "known_error": "These runs use the DFT code's usual PAW data, as the ground state did."}, "notes": ["The hyperfine field rests on the calculated magnetic order, leaves out its orbital and dipolar parts, which can be as large, and isn't given as a value. It has hardly been tested at this nucleus, and may be several times off.", "Spin–orbit coupling is left out, which can move the gradients at and beside Ir. In our tests it moved some heavy elements' by next to nothing, and Bi's in Bi₂Se₃ by over half.", "The gradients are those of the magnetic state, whose order, uneven filling of the orbitals or slight distortion can give a site a gradient or an asymmetry that the structure's symmetry forbids.", "The remaining notes are on the crystal's structure and ground state.", "r²SCAN can give a metal moments that are too large, or that the real one lacks, and can choose the wrong order."], "values": {"sites": {"Ir": {"isomer_shift_mm_per_s": -0.2, "quadrupole_splitting_mm_per_s": 2.21, "Vzz_1e21_V_per_m2": 14.3, "asymmetry": 0.03, "Vzz_axis": "along c", "contact_hyperfine_field_T": null}}}, "structure": {"cell": {"a": 4.176, "c": 6.614}, "sites": [["Sc", "1a", 0, 0, 0], ["Cr", "1d", 0.5, 0.5, 0.5], ["Ir", "4i", 0, 0.5, 0.2663], ["Ga", "1b", 0, 0, 0.5], ["Ga", "1c", 0.5, 0.5, 0]], "relaxed_in": "r²SCAN", "starting_structure": "a calculated one from the Open Quantum Materials Database"}, "ground_state": {"method": "r²SCAN", "program": "dft", "energy_above_hull_meV_per_atom": 0, "magnetic_order": "antiferromagnetic"}, "notes_on_the_results": {"notes": ["The parameters are for atoms at rest. Velocities are for the γ ray of 73 keV. The splitting has the sign of eQVzz, for the ground level's tabulated quadrupole moment Q of +751 mb (Stone, IAEA, INDC(NDS)-0833, 2021).", "At Ir the calculation gives a contact hyperfine field of zero.", "By Löwdin's projections in the DFT code, Ir's d orbitals hold 8.07 electrons, and dxy + dx²−y² − (dxz + dyz)/2 − dz² is −0.08, with z along the axis of Vzz. These counts move charge from anions to cations, so they compare only between sites with like neighbours, and to about 0.03 electron. A positive imbalance makes Vzz more positive, but uneven p orbitals, which aren't counted, often outweigh it.", "The isomer shift is against Ir metal, from the density at the nucleus by a straight line that is fitted to the measured shifts of 7 sites. So few sites make the known error itself unsure, and five of them are complex ions, which we calculated in salts of our own choice."]}, "run_times": {"this_property": ["r²SCAN single point with electric field gradients (16 atoms, 864 k-points, spin-polarised): 2.4 min on 16 vCPUs (Intel Xeon).", "r²SCAN single point with electric field gradients on a coarser k-mesh as a check (16 atoms, 392 k-points, spin-polarised): 3.4 min on 4 vCPUs (Intel Xeon).", "r²SCAN single point (16 atoms, 392 k-points, spin-polarised): 35 s on 16 vCPUs (AMD EPYC).", "Together these used 61 vCPU-minutes."]}}